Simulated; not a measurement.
{"material": "amorphous C₃₁N₂₈Si₂₄H₁₇ at 2.138 g/cm³", "nominal_atomic_percent": {"C": 31.0, "H": 17.0, "N": 28.0, "Si": 24.0}, "how_its_cells_were_made": "Learned potentials (NEPs) cooled 6 melts of about 113 atoms (starting temperature 3700 to 4000 K) at 8.5 to 35 K/ps, at the stated density. Of several coolings of each, the amorphous one of lowest energy was annealed by the learned potential PET-MAD. The amorphous ones were 6 from NEP89. VASP, in r²SCAN+rVV10 without spin, then relaxed each glass's atoms at 0 K. Springs hindered gas molecules from forming while it was hot. The density is an input. So fast a quench leaves far more dangling bonds than a real film has, and the composition may really crystallise or unmix.", "cell": "Number 1 of 6. One cell's values scatter about the glass's.", "atoms_in_the_cell": {"C": 35, "H": 19, "N": 31, "Si": 27}, "structure": {"method": "A learned potential's quench, last relaxed in r²SCAN+rVV10 by our DFT code.", "cubic_cell_side_angstrom": 10.822, "positions_angstrom": {"C": [[1.94, 10.64, 2.49], [2.72, 9.38, 5.93], [5.57, 6.7, 5.54], [2.76, 9.62, 1.76], [3.58, 8.31, 5.33], [1.3, 10.72, 0.21], [3.56, 2.94, 10.27], [6.94, 2.86, 8.4], [2.01, 8.99, 7.03], [3.37, 9.25, 10.29], [1.95, 0.11, 3.88], [7.62, 4.94, 9.53], [6.53, 2.65, 3.15], [6.42, 2.29, 7.32], [5.37, 2.79, 2.58], [4.29, 9.82, 1.57], [7.53, 7.27, 1.42], [7.55, 3.41, 9.42], [4.55, 9.23, 0.18], [3.56, 2.03, 9.16], [8.81, 6.72, 1.09], [5.09, 8.0, 5.67], [4.26, 2.78, 1.85], [1.14, 0.47, 1.55], [4.38, 2.43, 0.42], [9.9, 7.11, 1.79], [3.78, 4.84, 5.93], [4.54, 5.69, 5.22], [7.21, 8.61, 1.46], [2.31, 10.57, 5.15], [4.54, 1.1, 9.44], [0.32, 6.32, 1.95], [0.15, 9.31, 8.62], [0.79, 9.61, 7.47], [2.31, 9.77, 0.31]], "H": [[8.01, 5.37, 8.59], [7.17, 7.45, 8.82], [8.09, 9.26, 1.33], [1.15, 7.01, 2.11], [0.57, 8.57, 9.29], [2.32, 8.08, 7.55], [4.34, 0.09, 1.44], [5.34, 2.23, 7.22], [0.24, 6.69, 7.18], [4.92, 0.29, 8.84], [10.32, 6.98, 8.63], [4.07, 4.63, 6.96], [0.38, 10.36, 6.81], [0.92, 5.89, 4.99], [0.22, 5.81, 2.93], [4.29, 6.02, 8.23], [3.28, 9.03, 9.24], [2.56, 8.62, 2.16], [9.81, 7.98, 2.46]], "N": [[9.94, 1.74, 0.04], [4.72, 6.93, 2.44], [1.11, 3.39, 1.52], [5.41, 5.4, 0.65], [10.08, 3.77, 7.33], [2.18, 2.54, 6.48], [10.48, 4.85, 10.29], [9.12, 3.69, 4.42], [7.1, 5.4, 3.38], [7.1, 10.22, 6.94], [0.72, 5.02, 5.47], [9.63, 1.71, 2.75], [8.4, 3.88, 1.26], [0.62, 1.54, 8.46], [2.95, 7.64, 4.44], [0.12, 6.37, 8.12], [7.14, 10.36, 9.89], [8.86, 1.1, 7.62], [1.79, 4.13, 8.64], [2.99, 5.14, 2.72], [5.1, 1.34, 10.69], [6.41, 7.46, 9.5], [6.76, 0.24, 1.93], [4.47, 5.4, 9.0], [2.5, 5.58, 0.18], [6.17, 10.2, 4.16], [10.72, 1.63, 5.58], [2.17, 2.91, 4.12], [8.64, 5.92, 5.88], [8.09, 1.1, 4.86], [9.87, 10.05, 9.18]], "Si": [[5.93, 5.76, 9.86], [3.75, 6.31, 3.71], [10.82, 1.94, 1.6], [8.02, 3.86, 3.03], [9.82, 4.65, 5.75], [6.23, 9.48, 5.7], [2.08, 2.45, 8.15], [7.29, 6.01, 4.99], [1.64, 1.49, 5.12], [0.16, 4.73, 8.56], [2.16, 3.95, 5.5], [0.02, 0.65, 9.83], [0.89, 4.95, 0.74], [6.77, 0.82, 0.32], [10.31, 2.03, 7.24], [7.03, 0.9, 3.52], [3.8, 5.78, 1.31], [3.06, 4.6, 9.69], [6.2, 6.12, 2.04], [9.55, 1.98, 4.37], [5.91, 9.64, 2.48], [8.35, 2.48, 0.13], [8.32, 10.54, 8.52], [8.88, 5.13, 0.11], [6.28, 8.89, 10.42], [7.58, 1.09, 6.48], [2.54, 3.44, 2.58]]}}, "density": {"method": "It's an input.", "g_per_cm3": 2.14}, "pressure": {"method": "The static pressure at that density, in r²SCAN+rVV10 by our DFT code.", "known_error": "It was within 1.5 GPa of VASP's in 19 films. It depends on the quench, and isn't a prediction of a deposited film's stress.", "gpa": -3.9}, "thermal_conductivity": {"method": "Calculated by the harmonic theory of Allen and Feldman, in r²SCAN+rVV10 without spin, by our plane-wave PAW DFT code. That relaxed the cell's atoms again at its volume, to 0.003 eV/Å, and found its force constants by perturbation theory, at 500 eV and the k-point (¼, ¼, ¼). They were interpolated to 4×4×4 wavevectors. The long-ranged forces of the Born charges are left out in this cell, where the filled and empty levels at that k-point, which may be a defect's, lie within 0.5 eV, and the levels there are smeared by 0.05 eV. A mode's diffusivity sums its couplings to the others by the heat flux, and we gave that sum's delta function a Gaussian's standard deviation of 1.9 meV, which is four spacings of the lower half of the modes. The modes have Bose–Einstein statistics, and the structure is frozen at every temperature. Anharmonicity, the long free paths of sound waves, any electrons' heat and a film's interfaces are left out.", "known_error": "It failed its check, and can read far too low. For 17 films of silicon nitride, silicon and carbon at room temperature, it gave a median 0.7 of the measured value, and 0.4 to 1.0 for eight in ten. It told them apart no better than one constant does. Hydrogenated silicon came out at a third of the measured value, and a bulk diamond-like carbon at under a tenth. Three carbon films read 0.8 to 1.5 at room temperature, and 0.4 to 0.9 at 100 K.", "cautions": ["Some of these results are doubtful; see the notes after them."], "at_300_k_w_per_m_k": 0.931, "along_x_y_and_z_at_300_k_w_per_m_k": [1.06, 0.737, 0.992], "by_temperature_w_per_m_k": {"100 K": 0.376, "150 K": 0.586, "200 K": 0.741, "250 K": 0.852, "300 K": 0.931, "400 K": 1.03, "500 K": 1.09, "600 K": 1.12}, "notes_on_the_results": {"cautions": ["In this cell, halving or doubling the Gaussian changes the value at 100 K by 11%."]}}, "run_times": ["r²SCAN+rVV10 relaxation, perturbation theory and Allen–Feldman sums in our DFT code (112 atoms): 616 s on 16 vCPUs (AMD EPYC)."]}